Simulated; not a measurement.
{"formula": "CsSnI3", "space_group": "Pnma", "property": "Mössbauer parameters", "of": {"nucleus": "119Sn"}, "method": {"name": "r²SCAN+rVV10", "program": "dft", "known_error": "In our tests its isomer shifts missed 27 measured ones by 0.12 mm/s on average, and its splittings were typically a quarter off, and too large for tin(II)."}, "notes": ["The parameters are for atoms at rest. Velocities are for the γ ray of 23.87 keV. The splitting has the sign of eQVzz, for the excited level's tabulated quadrupole moment Q of −132 mb (Stone, IAEA, INDC(NDS)-0833, 2021).", "The isomer shift is against CaSnO₃ or SnO₂, from the density at the nucleus by a straight line that is fitted to the measured shifts of 27 sites. How well it ranks similar crystals hasn't been tested.", "Spin–orbit coupling is left out, which can move the gradients at and beside Sn and I. In our tests it moved some heavy elements' by next to nothing, and Bi's in Bi₂Se₃ by over half.", "The remaining notes are on the crystal's structure and ground state.", "The gap of a halide in r²SCAN+rVV10 is typically 25 to 35% too narrow, by our tests.", "With spin–orbit coupling a gap in r²SCAN+rVV10 is usually too narrow, so it needn't be nearer the real one than the gap without."], "caution": "The crystal's structure or ground state is in some doubt; see the notes after the results.", "structure": {"cell": {"a": 10.393, "b": 4.711, "c": 17.707}, "sites": [["Cs", "4c", 0.0856, 0.25, 0.1694], ["Sn", "4c", 0.3442, 0.25, 0.9383], ["I", "4c", 0.204, 0.25, 0.791], ["I", "4c", 0.3349, 0.25, 0.4993], ["I", "4c", 0.4678, 0.25, 0.1183]], "relaxed_in": "r²SCAN+rVV10", "starting_structure": "a measured one from the Crystallography Open Database"}, "values": {"sites": {"Sn": {"isomer_shift_mm_per_s": 4.0, "quadrupole_splitting_mm_per_s": 0.41, "Vzz_1e21_V_per_m2": -4.88, "asymmetry": 0.34, "Vzz_axis": "towards a neighbouring I"}}}, "ground_state": {"method": "r²SCAN+rVV10", "program": "dft", "energy_above_hull_meV_per_atom": 0, "magnetic_order": "none"}, "notes_on_the_results": {"notes": ["By Löwdin's projections, Sn's valence shell holds 1.96 s and 1.67 p electrons, of which the p orbital along the axis of Vzz holds 0.58 electrons, and the two across it 0.54 each on average. These counts move charge from anions to cations, so they compare only between sites with like neighbours, and to about 0.03 electron. In our tests an imbalance of under 0.2 electron followed the gradient poorly. In a few test crystals an s electron was worth about +3.6 mm/s of shift, and a p electron −0.4.", "The remaining notes are on the crystal's structure and ground state.", "The ground state's band edges weren't searched for again with spin–orbit coupling, so its gap with that may be too wide."]}, "run_times": {"this_property": ["r²SCAN+rVV10 single point with electric field gradients (20 atoms, 48 k-points): 22 s on 16 vCPUs (AMD EPYC).", "r²SCAN+rVV10 single point (20 atoms, 48 k-points): 37 s on 16 vCPUs (AMD EPYC).", "Together these used 16 vCPU-minutes."]}}